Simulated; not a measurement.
{"formula": "TaPd3Zn2", "space_group": "P4/mmm", "property": "optical response and colour of a metal", "method": {"name": "r²SCAN", "program": "dft", "known_error": "In our tests on 21 metals, its reflectance near 633 nm missed the measured one by 4 percentage points in the median, but by 19 to 28 in copper, TiN and AuAl₂, and in an earlier test by 38 in VN."}, "notes": ["The spectrum is that of independent particles, without local fields or spin–orbit coupling. The free electrons' damping isn't calculated, but taken as 0.1 eV. The transitions between bands are smeared by 0.1 eV, and their lifetimes, which would smooth peaks and dips, are left out.", "A reflectance is a flat surface's at normal incidence, and the colour is that of its mirror reflection in daylight. They and ε are means over polarisations. The film is free-standing and has that mean ε, and the sunlight is AM1.5G. The sphere is far smaller than the wavelength, and a value for a range is a mean over photon energy. The dip is the lowest clear local minimum from 390 to 750 nm, and its place is only rough.", "The lowest plasmon is taken as the first energy at which ε₁ rises through zero with an ε₂ under 2, or under 5 if that zero is sharp. The strongest peak of energy loss can lie far higher. Over 8 eV ε₁ often grazes zero, so the plasmon can be many eV wide, and another zero could have counted. Its energy hasn't been tested against measurement."], "structure": {"cell": {"a": 2.862, "c": 10.709}, "sites": [["Ta", "1a", 0, 0, 0], ["Pd", "1d", 0.5, 0.5, 0.5], ["Pd", "2h", 0.5, 0.5, 0.1837], ["Zn", "2g", 0, 0, 0.3428]], "relaxed_in": "r²SCAN", "starting_structure": "a calculated one from the Alexandria database"}, "values": {"unscreened_plasma_energy_of_free_electrons_eV": 5.51, "least_unscreened_plasma_energy_over_polarisations_eV": 5.45, "polarisation_of_plasmon_and_onset": "none, as they are those of the mean ε", "lowest_plasmon_eV": 12.26, "interband_onset_eV": null, "reflectance_percent": {"450 nm": 48, "550 nm": 57, "633 nm": 61, "650 nm": 62}, "permittivity_at_633_nm": {"ε1": -7.7, "ε2": 18}, "dip_in_reflectance": {"wavelength_nm": 450, "reflectance_percent": 48}, "interband_ε2": {"0.5 eV": 50, "0.75 eV": 48, "1 eV": 38, "1.25 eV": 29, "1.5 eV": 23, "2 eV": 17, "3 eV": 14, "5 eV": 7.6}, "plasmonic_quality_−ε1/ε2_at_633_nm": 0.41, "colour_CIELAB": {"L*": 80, "a*": 1, "b*": 8, "C*": 8}, "sunlight_absorbed_by_an_opaque_piece_percent": 36, "daylight_through_a_10_nm_film_percent": 29, "width_of_hyperbolic_range_eV": 0.0, "absorption_of_a_small_sphere_in_water_um2_per_um3": {"400 to 700 nm": 18, "700 to 1350 nm": 4.9}, "mean_interband_ε2_from_800_to_2500_nm": 38}, "ground_state": {"method": "r²SCAN", "program": "dft", "energy_above_hull_meV_per_atom": 27, "magnetic_order": "none"}, "notes_on_the_results": {"notes": ["The mean ε₁ first rises through zero at 5.08 eV, but with an ε₂ of 7.7 that is too damped to count as a plasmon. The lowest zero that is sharp, or has little loss, is the plasmon at 12.26 eV.", "The mean ε₂ of the transitions between bands is already over 1 at 0.3 eV, the lowest energy that is looked at, so no onset is given. A clear window, in which it stays under 1 just above the plasmon, is looked for only where the plasmon lies under 5 eV.", "At 633 nm, by axis, ε is −5.1 + 18i across c and −13 + 19i along c. Depending on the polarisation, it reflects 58% across c and 68% along c, a contrast of 10 points.", "The absorption of a small sphere of it in water has no strong, clear peak between 0.5 and 5 eV, but rises to 58 μm² per μm³ by 5 eV. The sphere's plasmon needs ε₁ near −3.5 and a small ε₂.", "From 4.69 eV to 5.22 eV, ε₁ is negative for one polarisation and positive for another, and that is the widest of several such stretches. But to count as hyperbolic it has to be larger in size than ε₂ in both, and no such range is 0.05 eV wide. Within that stretch it comes nearest at 4.90 eV, where ε is −0.61 + 8.0i across c and 0.48 + 7.1i along c."]}, "run_times": {"this_property": ["r²SCAN single point with independent-particle optics (6 atoms, 676 k-points, 338-point k-mesh for the optics, 95 bands, k·p interpolation between the k-points): 80 s on 4 vCPUs (AMD EPYC)."]}}